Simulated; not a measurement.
{"formula": "Ti3TaCo2", "space_group": "P4/mmm", "property": "Bader charges", "method": {"name": "r²SCAN, with Bader's analysis of the density", "program": "our DFT code", "known_error": "In our tests on over 100 crystals, our DFT code's and VASP's mean charges of an element differed by 0.01 e in the median, and by about 0.3 e at most, in perchlorates, where our DFT code's match a calculation with all the electrons."}, "notes": ["Sites are numbered by element in the order of the structure's list, and are given only where an element's atoms differ by 0.05 e or more.", "A Bader charge is not an oxidation state: in a salt it's usually smaller, and in an alloy it also counts how the atoms share the space.", "Our own script averages the atoms' charges, and gives any maximum of the density on a bond between two like atoms of a non-metal or metalloid to those atoms.", "Electrons between the atoms, as in an electride, count as an atom's unless the density has a maximum there.", "The values leave out spin–orbit coupling.", "The remaining notes are on the crystal's structure and ground state.", "r²SCAN puts the magnetic metals Cr, Fe and Co too low in energy beside many of their compounds, so one that has been made can seem unstable, most of all where that element is among its competing phases.", "r²SCAN can give a metal moments that are too large, or that the real one lacks, and can choose the wrong order."], "caution": "The crystal's structure or ground state is in some doubt; see the notes after the results.", "values": {"mean_charges_e": {"Ti": 1.19, "Ta": -0.88, "Co": -1.35}, "charges_of_unlike_sites_e": {"Ti1": 1.32, "Ti2": 1.13}, "mean_basin_volumes_Å3": {"Ti": 10.5, "Ta": 22.7, "Co": 17.1}}, "structure": {"cell": {"a": 2.984, "c": 9.944}, "sites": [["Ti", "1a", 0, 0, 0], ["Ti", "2g", 0, 0, 0.3023], ["Ta", "1d", 0.5, 0.5, 0.5], ["Co", "2h", 0.5, 0.5, 0.1513]], "relaxed_in": "r²SCAN", "starting_structure": "a calculated one from the Alexandria database"}, "ground_state": {"method": "r²SCAN", "program": "our DFT code", "energy_above_hull_meV_per_atom": 27, "magnetic_order": "ferromagnetic", "kind_of_order_is_decided_in_this_method": false}, "notes_on_the_results": {"notes": ["The remaining notes are on the crystal's structure and ground state.", "The magnetic order is undecided, since the lowest states are too close to rank with confidence."]}, "run_times": {"this_property": ["Our DFT code, r²SCAN single point with Bader charges (6 atoms, 1,152 k-points, spin-polarised): 59 s on 4 vCPUs (AMD EPYC)."]}}